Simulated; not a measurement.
{"formula": "KNiPO4·H2O", "space_group": "Pmn2_1", "property": "surface energy and band edges", "of": {"face": "(1 0 0)", "termination": "O, with H at 0.45 Å beneath it as cut"}, "method": {"name": "r²SCAN+U (U = 2.4 eV on Ni) on a slab, with HSE06 for the band edges that are marked so", "program": "dft", "known_error": "Magnets with a gap are untested, and on ten faces of other crystals ionisation energies were on average 0.8 eV too low in r²SCAN and 0.4 eV off in HSE06, and up to 1.7 and 1.1 too low. No slab in those tests had a U."}, "notes": ["The slab was started in the crystal's magnetic order, and no other was tried at the face.", "The band edges are the crystal's own, and leave out the face's states in the gap.", "The moments are sizes, for each element's outermost atoms, however deep those lie. Each is within a sphere whose radius is about 0.4 of its atom's shortest bond, so a change in that bond at the face changes the value by that alone.", "The cut breaks 10.3 K–O (2.82 to 3.14 Å) and 5.2 Ni–O (2.06 Å) bonds per nm², besides 5.2 H···O (1.96 Å) hydrogen bonds, for the two new faces together.", "With a U, the d or f electrons at a face may have several states, and no other was sought.", "The slab is bare and stoichiometric. A learned potential (PET-OMat) chose its cut and starting positions, from which r²SCAN+U relaxed it, with its middle held. A reconstruction may have been missed.", "The remaining notes are on the crystal's structure and ground state.", "In our tests on oxides of divalent Mn or Ni, the gap in r²SCAN with a U was mostly too narrow, by up to 1.8 eV.", "r²SCAN+U can choose the wrong magnetic order, or give one to a crystal that really has none."], "values": {"surface_energy_J_per_m2": 0.6, "ionisation_energy_eV": 6.37, "electron_affinity_eV": 2.11, "ionisation_energy_hse06_eV": 7.09, "electron_affinity_hse06_eV": 1.56, "gap_at_face_eV": 3.23, "filled_surface_states_above_valence_top_eV": 0.29, "empty_surface_states_below_conduction_bottom_eV": 0.74, "tensile_surface_stress_averaged_over_directions_N_per_m": -0.3, "outer_atoms_move_out_from_slab_middle_A": {"O": -0.16}, "moment_within_spheres_of_topmost_atoms_μB": {"Ni": 1.65}, "their_moment_within_spheres_in_the_crystal_μB": {"Ni": 1.72}}, "structure": {"cell": {"a": 5.544, "b": 8.208, "c": 4.723}, "sites": [["K", "2a", 0, 0.0459, 0], ["Ni", "2a", 0, 0.4837, 0.1341], ["H", "4b", 0.1403, 0.308, 0.5515], ["P", "2a", 0, 0.7104, 0.5596], ["O", "2a", 0, 0.2911, 0.4296], ["O", "2a", 0, 0.6814, 0.8792], ["O", "2a", 0, 0.8916, 0.4966], ["O", "4b", 0.2221, 0.6243, 0.4155]], "relaxed_in": "r²SCAN+U (U = 2.4 eV on Ni)", "starting_structure": "a calculated one from the Materials Project", "slab": {"atoms": 120, "thickness_A": 16.6, "surface_cell": {"a": 4.72, "b": 16.42, "gamma": 90.0}}}, "ground_state": {"method": "r²SCAN+U", "program": "dft", "energy_above_hull_meV_per_atom": 0, "magnetic_order": "antiferromagnetic"}, "run_times": {"this_property": ["The learned potential PET-OMat, first guess at the structure, which DFT may not use (40 atoms): 16 s on 4 vCPUs (AMD EPYC).", "The learned potential PET-OMat, screening and relaxations of candidate slabs, 4 runs: from 2.9 min (at most 96 atoms, 1 face) to 14 min (at most 200 atoms, 9 faces) on 16 vCPUs, summing to 26 min.", "r²SCAN+U relaxation in a fixed cell, 8 runs (spin-polarised, cell with vacuum): from 61 s (80 atoms, 4 k-points, 8 steps) to 5.7 min (120 atoms, 8 k-points, 8 steps) on 16 vCPUs, summing to 20 min.", "r²SCAN+U single point, 15 runs (spin-polarised): from 22 s (40 atoms, 30 k-points) to 3.3 min (120 atoms, 15 k-points, cell with vacuum) on 16 vCPUs, summing to 21 min.", "r²SCAN+U single point with band energies, 6 runs (spin-polarised): from 10 s (40 atoms, 16 k-points, bands at 1 k-point) to 8.2 min (120 atoms, 10 k-points, bands at 18 k-points, cell with vacuum) on 16 vCPUs, summing to 24 min.", "HSE06 single point with band energies (40 atoms, 16 k-points, bands at 2 k-points, spin-polarised): 2.2 min on 16 vCPUs (AMD EPYC).", "HSE06 single point, 4 runs (80 atoms, spin-polarised, cell with vacuum): from 3.5 min to 8.3 min (both of those: 6 k-points) on 16 vCPUs, summing to 24 min.", "Together these used 31 vCPU-hours.", "These runs were for 4 cuts of its faces together."]}}